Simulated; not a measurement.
{"fragment": "Cl", "formula": "Cl", "covered_by": "Ni*, 24 in the cell, or 22.9 a nm²", "face": "δ-Ni₂Si(100)", "about": "Part of a network of reactions for the thermal atomic layer deposition of Ni2Si on itself. The slab was cut from the crystal at rev-vdW-DF2's lattice (a = 5.016, b = 3.715, c = 7.040 Å), and is 6.9 Å thick, with its lowest 44% of atoms held and Ni outermost. In rev-vdW-DF2 it had the lowest surface energy, by only 1 to 3%, of 57 endings of 9 low-index faces that aren't polar, each in its smallest cell, at chemical potentials midway between those of the film's equilibria with its two neighbouring solids. In rev-vdW-DF2's tests of this slab with Cl, CO and an adatom, a finer k-mesh than the energies' moved an energy of adsorption by up to 0.007 eV (0.5%), a wider cell (where the site was the same) by 0.009 eV (0.7%), and more held layers by 0.07 eV (5.0%), where the percentages are of those energies' mean size. The film is taken to be this form of the crystal, though it may grow in another, or be amorphous.", "method": "Plane-wave PAW DFT in our DFT code. rev-vdW-DF2 made the structures and vibrations, from starts that learned potentials proposed, and r²SCAN+rVV10, optB88-vdW and RPBE are single points on those structures. optB88-vdW is close kin to rev-vdW-DF2, so their agreement shows little. RPBE has no dispersion, so it binds large fragments too weakly, to the slab and to each other. A star marks what is adsorbed. Energies are electronic, with no zero-point energy unless they say so. PET-MAD ran with D3 dispersion. The slab is Ni48Si24, with its lowest 32 atoms held, in a cell of 1.05 nm² by 25 Å, with a dipole correction. Its k-mesh is 2×2 shifted for structures and 3×3 for energies, which are extrapolated from a Gaussian smearing of 0.2 eV. Each energy had a search for lower electronic states. rev-vdW-DF2's also tested for a magnet, and the other methods have spin only where it found one. In a bond or a structure the slab's atoms are marked (s) and the layer's (l), and z is from the slab's highest atom under the layer alone. Atoms count as bonded within 1.22 times the sum of their covalent radii plus 0.1 Å, and hollows of different stacking aren't told apart. Wavenumbers are with the slab held still, so by the reduced mass the stretch of a bond to one of its atoms is too low, by up to about half where that atom is much the lighter. The layer is held still too, so the stretch of a heavy atom's bond to one of its light atoms can be several times too low. The layer serves as the surface. Its atoms stay near their places in the lowest arrangement found in which all touch the slab, and none of the slab's moves by over about 1.8 Å. Each energy is taken against that layer alone. Whatever the equation names is added to the whole layer. Whether such a layer would form, or last at a process's temperature, isn't tested here.", "the_layer_alone_in_rev-vdW-DF2": {"copies_by_their_bonds": {"Ni to 1 Ni": 8, "Ni to 3 Ni and 2 Si": 4, "Ni to 3 Ni": 4, "Ni to 1 Ni and 1 Si": 4, "Ni to 4 Ni and 1 Si": 4}, "contacts_of_bonding_length_between_copies": {"Ni–Ni": 72}}, "known_errors": ["Against 9 binding energies of H, O and small molecules on Ru, Rh and Ir, derived from measurements, the mean absolute error was 0.33 eV (29% of the mean size) in rev-vdW-DF2, 0.49 (43%) in r²SCAN+rVV10, 0.33 (29%) in optB88-vdW and 0.29 (25%) in RPBE. In rev-vdW-DF2, all of them were too strong. RPBE's error is mostly that of NH₃ and two alkanes, which it binds too weakly or not at all. In rev-vdW-DF2, 7 differences between them of over 0.2 eV (0.61 on average) were 25% off, and 100% had the right sign. So rev-vdW-DF2 missed our pass mark (0.2 eV and 25%, with differences under 50% off and 85% right in sign). Trends between faces are barely tested. No measured case had a halogen, a precursor or a large ligand, or was on Mo or a compound.", "That check is of clean faces. Among spectators only two values were checked, water's binding among O on Ru and CO's barrier to burning among O on Rh (with 0.44 of a layer, against the measured 0.5), and the mean absolute error was 0.18 eV (20% of the mean size) in rev-vdW-DF2, 0.33 (37%) in r²SCAN+rVV10, 0.18 (21%) in optB88-vdW and 0.27 (30%) in RPBE. These are too few for a pass.", "A lower arrangement may exist. A fragment that is no step's reactant has seldom had such a start.", "Of 161 random states and tops on covered faces, a search twice as long from another seed found one lower by over 0.1 eV for 29 (18%), by 1.12 eV at most, and only a higher one for 25. It found one for 1 of the 2 that had none.", "In 14 random cases with no spin in the narrower cells, VASP's r²SCAN+rVV10 gave the saddles' heights over their two ends within 0.008 eV of this program's on average (1.0% of their mean size), and 0.04 eV at worst."], "search": "The learned potential PET-MAD relaxed 32 starts. Another learned potential relaxed the lowest again, with more starts. DFT relaxed 5 of the proposed structures.", "reaction": "Cl(g) → Cl*", "its_energy_eV": {"covered": {"rev-vdW-DF2": -3.81, "r²SCAN+rVV10": -4.01, "optB88-vdW": -3.79, "RPBE": -3.37, "range": "0.64 eV, 17% of their mean size (0.22 eV without RPBE)", "signs": "agree"}, "clean": {"rev-vdW-DF2": -3.56, "r²SCAN+rVV10": -3.69, "optB88-vdW": -3.51, "RPBE": -3.08}}, "rise_from_the_clean_face_eV": {"rev-vdW-DF2": -0.25, "r²SCAN+rVV10": -0.33, "optB88-vdW": -0.28, "RPBE": -0.29, "range": "0.08 eV, 28% of their mean size (0.08 eV without RPBE)", "signs": "agree"}, "in_rev-vdW-DF2": {"bonded": "Cl to 2 Ni", "bonded_on_the_clean_face": "Cl to 2 Ni", "bonds_to_the_slab_Å": {"Cl1–Ni(l)": [2.2, 2.2]}, "bader_charge_e": -0.47, "work_function_eV": {"the_layer_alone": 4.95, "with_it": 5.21}, "moment_of_the_cell_μB": {"the_layer_alone": 10.81, "with_it": 10.86}, "wavenumbers_cm-1": "51 159 266", "structure_Å": "Cl1 0.00 0.00 4.00; Ni(l) 0.64 0.68 2.02; Ni(l) -1.03 -1.08 2.39"}, "doubts": ["Some of these results are doubtful; see the notes after them."], "notes_on_the_results": {"doubts": ["Cl* has a moment in r²SCAN+rVV10 that differs from rev-vdW-DF2's by over 2 μB, so that energy may include the slab's own magnetism.", "The layer alone has a moment in r²SCAN+rVV10 that differs from rev-vdW-DF2's by over 2 μB, so that energy may include the slab's own magnetism."]}, "run_times": ["a search for a fragment's layers with the learned potential PET-MAD (97 atoms): 2,556 s on 16 vCPUs (AMD EPYC).", "anneals by molecular dynamics, and relaxations with a learned potential, and not DFT (96 atoms): 114 s on one shared H100.", "relaxations with a learned potential, and not DFT, 2 runs (96 to 97 atoms): 1 to 2 s each on one shared H100.", "rev-vdW-DF2 relaxation of a slab in our DFT code, 9 runs (96 to 97 atoms): 215 to 617 s each on 16 vCPUs (AMD EPYC, Intel Xeon).", "rev-vdW-DF2 single point on a slab in our DFT code, with a search for lower electronic states, 4 runs (96 to 97 atoms): 268 to 910 s each on 16 vCPUs (AMD EPYC, Intel Xeon).", "a search for a fragment's poses with the learned potential PET-MAD (97 atoms): 59 s on 16 vCPUs (AMD EPYC).", "r²SCAN+rVV10 single point on a slab in our DFT code, with a search for lower electronic states, 2 runs (96 to 97 atoms): 1,243 to 1,422 s each on 16 vCPUs (Intel Xeon).", "optB88-vdW single point on a slab in our DFT code, with a search for lower electronic states, 2 runs (96 to 97 atoms): 252 to 943 s each on 16 vCPUs (AMD EPYC, Intel Xeon).", "RPBE single point on a slab in our DFT code, with a search for lower electronic states, 2 runs (96 to 97 atoms): 265 to 274 s each on 16 vCPUs (AMD EPYC).", "rev-vdW-DF2 force constants of an adsorbate by finite differences in our DFT code (97 atoms): 237 s on 16 vCPUs (AMD EPYC)."]}